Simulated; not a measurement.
{"formula": "C18H48Si4Sn", "space_group": "R3", "property": "orbital make-up of the electronic states", "method": {"name": "r²SCAN+rVV10, with Löwdin's projections of the states", "program": "our DFT code", "known_error": "In our tests on 61 crystals, our DFT code and VASP agreed within 0.05 eV on a centre and 1 point on a share nine times in ten, but another choice of orbitals often changes a share by 10 to 60% of itself, and typically moves a centre by 0.1 eV, or by 0.3 for an early metal's d and 0.7 for a metal's p."}, "notes": ["Our DFT code projects the states on free atoms' orbitals, made orthogonal by Löwdin's method, and our own script averages over energy, so counts and shares are approximate.", "A shell's centre is the mean energy of the middle 80% of its filled states, over all its element's atoms, and its marks are the means around their 10% and 90% points. Its count includes its share of the bonds, so a formally empty shell has one too.", "The shares of the highest filled and the lowest empty state are means over any states that are degenerate with them. Those within 0.3 eV can differ, since a flatter band nearby can outweigh that state.", "These states are calculated without spin–orbit coupling, which would split Sn 5p.", "The remaining notes are on the crystal's structure and ground state.", "In a crystal of molecules, the gap in r²SCAN+rVV10 was typically 35 to 45% narrower than by G₀W₀ in our tests."], "caution": "Some of these results are doubtful; see the notes after them.", "values": {"filled_shells": {"Sn 5s": {"electrons_per_atom": 1.3, "centre_eV": -5.95, "lower_mark_eV": -7.5, "upper_mark_eV": -3.5}, "Sn 5p": {"electrons_per_atom": 2.9, "centre_eV": -0.62, "lower_mark_eV": -5.5, "upper_mark_eV": 0.0}, "Si 3p": {"electrons_per_atom": 2.1, "centre_eV": null, "lower_mark_eV": null, "upper_mark_eV": -0.1}, "C 2p": {"electrons_per_atom": 3.5, "centre_eV": -4.2, "lower_mark_eV": -6.8, "upper_mark_eV": -1.8}, "H 1s": {"electrons_per_atom": 0.6, "centre_eV": -4.43, "lower_mark_eV": -7.4, "upper_mark_eV": -2.4}}, "shares_within_0.3_eV_of_the_valence_band_top_percent": {"Sn 5p": 38, "Si 3p": 33, "C 2p": 18, "H 1s": 7, "the rest": 5}, "shares_within_0.3_eV_of_the_conduction_band_bottom_percent": {"H 1s": 37, "Si 3p": 11, "C 2p": 7, "Sn 5p": 4, "the rest": 41}, "shares_of_the_highest_filled_state_percent": {"Sn 5p": 38, "Si 3p": 31, "C 2p": 19, "H 1s": 8, "the rest": 5}, "shares_of_the_lowest_empty_state_percent": {"H 1s": 43, "C 2p": 7, "Si 3p": 5, "Sn 5p": 2, "the rest": 43}}, "structure": {"cell": {"a": 14.391, "c": 10.905}, "sites": [["Sn", "3a", 0, 0, 0], ["Si", "3a", 0, 0, 0.2364], ["Si", "9b", 0.1868, 0.0629, 0.9066], ["C", "9b", 0.0098, 0.2636, 0.9716], ["C", "9b", 0.0742, 0.8524, 0.2562], ["C", "9b", 0.1224, 0.7326, 0.5996], ["C", "9b", 0.1368, 0.113, 0.2875], ["C", "9b", 0.1651, 0.1098, 0.4221], ["C", "9b", 0.1714, 0.0375, 0.7366], ["H", "9b", 0.006, 0.8927, 0.4842], ["H", "9b", -0.0063, 0.2648, 0.0693], ["H", "9b", 0.0225, 0.5721, 0.2249], ["H", "9b", 0.0483, 0.1826, 0.7165], ["H", "9b", 0.0196, 0.3366, 0.591], ["H", "9b", 0.0326, 0.4626, 0.6266], ["H", "9b", 0.0604, 0.7726, 0.2804], ["H", "9b", 0.0764, 0.6529, 0.5583], ["H", "9b", 0.0938, 0.8652, 0.1585], ["H", "9b", 0.0889, 0.2342, 0.3066], ["H", "9b", 0.1027, 0.7246, 0.6973], ["H", "9b", 0.1219, 0.0667, 0.695], ["H", "9b", 0.1617, 0.4169, 0.3582], ["H", "9b", 0.1681, 0.0373, 0.4446], ["H", "9b", 0.1549, 0.7324, 0.1103], ["H", "9b", 0.1951, 0.1039, 0.2311]], "relaxed_in": "r²SCAN+rVV10", "starting_structure": "a measured one from the Crystallography Open Database"}, "ground_state": {"method": "r²SCAN+rVV10", "program": "our DFT code", "energy_above_hull_meV_per_atom": 69, "magnetic_order": "none"}, "notes_on_the_results": {"notes": ["Part of Si 3p lies far down, among the s bands, which pull its lower mark down to −11.2 eV, and can pull its centre too, which comes out at −3.20 eV, so neither is given as a value.", "Energies are from the valence-band top, and states are counted down to −12 eV, or −17 for Sn 5s, Sn 5p, Si 3p and C 2p. A shell may have gaps between its marks, so its centre is a mean and needn't be a level. Weight in a distant band can pull a mark far out, and the centre too.", "The rest of the states lies in shells that aren't named, such as most elements' outer s, or in no orbital, as between the atoms. At the conduction-band bottom it is so large that the named shells are a poor description."]}, "run_times": {"this_property": ["Our DFT code, r²SCAN+rVV10 single point with density of states (71 atoms, 3×3×3 k-mesh, 7×7×7 k-mesh for the density of states): 1.9 min on 16 vCPUs (AMD EPYC)."]}}